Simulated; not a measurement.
{"material": "amorphous SiO₂/largely crystalline HfO₂ with an oxide layer of 50% Sr and 50% Zr, at 10.9×10¹⁴ cations/cm²", "family": "thinner and thicker dipole layers between amorphous silica and largely crystalline hafnia", "design": {"dopant": "Zr", "codopant": "Sr", "share": 50, "cations": 12}, "added_cations_1e14_per_cm2": {"Sr": 5.44, "Zr": 5.44}, "method": "Learned potentials made this structure. NEP89 quenched the two films, and PET-MAD relaxed them, and then, with every mass set to 25 u, melted the middle of the stack at 5000 K, held it at 3200 K for 4.5 ps, cooled it to 1400 K in 9 ps and then to 100 K, and relaxed it. r²SCAN at 500 eV (PAW, Γ point, dipole correction) then relaxed it for up to 12 steps, towards 0.12 eV/Å. Atoms tagged 0 stayed where the potentials put them, and those tagged 2 moved as one body. The undoped stacks' and crystalline oxides' values were calculated beforehand in the DFT code, with the same PAW files. A threshold shift is the vacuum step of a blank, which is the same stack with a layer of HfO₂, less this stack's. The blank's layer has as many cations as this one. What HSE06 adds to the blank is taken from a blank with eight. No cell was tested for whether bonds still join the silica to the hafnia.", "check_against_measurements": "At this dose the method failed its check. With La, Al and Y, mean shifts from the blank were 0.37 V off, where predicting no shift gives 0.29, though the three came out in the measured order. From the stack with no layer, which wasn't the check's zero, they were 0.20 V off. The measured values were interpolated or scaled from other doses, and the other elements and quantities are unchecked at this one. Measured with Sr alone, in other stacks: the most negative of five caps of unknown dose (Kirsch et al., Applied Physics Letters, 2008), whose shifts were 0.25 to 0.6 V in size (Sivasubramani et al., VLSI Symposium 2007). No measured shift was compared for Zr.", "limits": "There is no silicon channel, gate metal or fixed charge, and the layer was put at the interface by hand. The potentials have no explicit long-range electrostatics. PET-MAD's energies favour large dipoles more than r²SCAN's do, so it probably exaggerates differences between layers. The slab's free faces can set its gap. The melt's height is fixed by an assumed volume for each oxide, which the added thickness mostly repeats.", "note": "This is one small glass. Its step scatters from glass to glass by 0.6 to 1.2 V, depending on the layer, so only the mean of many is a prediction. A state's shares are as the DFT code divides it among the atoms, and another division would give other shares.", "zero_of_the_shifts": "The blank only adds HfO₂ to HfO₂, which should shift nothing, yet its vacuum step lies 0.41 ± 0.05 V from that of the stack with no layer, for an unknown cause. So the zero of these shifts is unsure by about that much, and those from the blank were mostly more negative than the measured ones.", "threshold_shift_of_all_cells_V": {"mean": -0.906, "standard_error": 0.074, "cells": 127, "mean_from_the_stack_with_no_layer": -0.501}, "r2SCAN": {"vacuum_step_hafnia_less_silica_eV": -1.524, "slab_gap_eV": 3.576, "highest_filled_state_shares": {"O": 0.94, "Si": 0.03, "Hf": 0.0, "Sr": 0.01, "Zr": 0.01}, "lowest_empty_state_shares": {"O": 0.39, "Si": 0.0, "Hf": 0.61, "Sr": 0.0, "Zr": 0.0}, "threshold_shift_V": 0.087, "largest_force_left_eV_per_angstrom": 0.281, "dopants": {"Sr": {"effective_coordination_number": 5.49, "oxygen_bond_angstrom": 2.549, "share_of_its_oxygens_on_Si": 0.44, "share_of_its_oxygens_on_Hf": 0.22}, "Zr": {"effective_coordination_number": 4.83, "oxygen_bond_angstrom": 2.062, "share_of_its_oxygens_on_Si": 0.04, "share_of_its_oxygens_on_Hf": 0.57}}, "Si_O_Si_bridges": 45, "oxygens_on_one_Si": 6, "O_O_bonds": 0}, "structure_from_the_learned_potentials": {"cell_angstrom": [10.5, 10.5, 30.0], "elements": "O O O O Si O Si O O O O O Si O O Si Si Si O Si Si O O O Si O Si O O Si O O O Si O O O O O Si Si O O Si O O O O O Si Si O O O O O O Si Si O Si O O O Si Si O O Si O O Si O Hf Hf O O O O O O O O O O O O Hf O O Hf Hf O O O Hf Hf O O Hf O Hf Hf O Hf Hf Hf Hf O O Hf O Hf O O O O O O O O O O Hf O O O O Hf Hf Hf Hf O O O O Hf O Hf O O Hf O O O O O O O O Sr Sr Sr O O Zr Sr O O O O O O O O Sr Zr O Zr Zr Zr Zr O Sr", "tags": "010011110010000101000110111100010010000011101100100010111111000110101101212112222211122112221222111211121121112222121111211121222112122222212111111111111111111111111111111111", "positions_angstrom": [[7.958, 3.794, 7.391], [6.122, 8.481, 9.814], [5.118, 6.359, 5.091], [9.864, 5.05, 5.84], [2.897, 9.744, 9.229], [0.727, 2.867, 9.486], [3.201, 4.662, 10.646], [6.726, 9.885, 11.946], [9.252, 0.925, 7.543], [0.346, 1.408, 5.41], [4.536, 4.011, 11.404], [6.62, 9.999, 7.405], [1.799, 3.466, 8.354], [5.679, 4.941, 7.18], [5.818, 0.955, 5.232], [0.62, 8.328, 11.688], [1.825, 1.175, 6.087], [6.143, 8.447, 11.461], [1.164, 7.209, 6.298], [4.845, 2.131, 5.783], [5.746, 4.946, 5.547], [5.981, 1.806, 11.208], [4.708, 7.968, 12.089], [1.703, 10.051, 6.093], [0.983, 1.377, 10.12], [1.897, 7.446, 12.275], [8.646, 6.802, 11.925], [6.308, 3.716, 9.438], [5.318, 7.782, 7.421], [0.31, 5.913, 6.872], [3.46, 8.271, 5.746], [1.956, 4.469, 11.598], [8.858, 8.914, 8.572], [5.643, 9.071, 8.354], [2.928, 8.926, 10.586], [2.117, 8.838, 8.172], [7.311, 4.863, 5.083], [4.976, 3.59, 5.031], [1.847, 2.175, 7.375], [2.095, 8.552, 6.573], [9.576, 7.556, 9.185], [9.085, 5.647, 12.93], [7.674, 0.5, 9.717], [9.296, 1.217, 5.913], [7.176, 4.088, 11.886], [3.112, 3.937, 9.166], [4.357, 10.012, 8.672], [9.771, 6.56, 7.898], [8.761, 6.665, 10.29], [6.4, 3.652, 7.864], [5.002, 7.804, 5.821], [8.697, 2.614, 5.337], [0.375, 8.019, 10.095], [8.28, 0.032, 5.364], [10.247, 0.388, 9.832], [0.677, 1.079, 14.138], [3.514, 6.274, 10.47], [8.971, 0.044, 8.876], [7.27, 0.82, 11.286], [9.683, 8.001, 12.404], [6.719, 10.214, 5.768], [3.318, 1.574, 5.509], [5.481, 2.404, 7.293], [8.51, 1.353, 12.122], [1.594, 0.562, 12.907], [8.514, 4.124, 5.895], [2.29, 0.69, 9.499], [6.064, 8.851, 5.143], [6.05, 3.427, 11.012], [7.12, 7.325, 12.154], [1.253, 4.799, 7.605], [3.295, 7.582, 11.388], [6.234, 2.451, 23.145], [9.203, 9.383, 20.798], [7.698, 2.448, 24.538], [9.994, 2.357, 19.211], [10.238, 0.656, 21.266], [0.981, 5.951, 23.148], [0.981, 9.455, 23.145], [0.984, 2.454, 23.155], [8.956, 9.464, 22.948], [3.745, 7.705, 24.904], [7.798, 0.382, 20.761], [9.264, 7.033, 16.635], [9.793, 4.182, 21.246], [6.551, 4.196, 24.967], [3.708, 9.465, 22.949], [1.056, 0.639, 19.228], [4.27, 4.189, 17.641], [3.743, 4.203, 24.915], [5.121, 7.699, 23.439], [7.703, 5.948, 24.537], [9.628, 5.569, 18.977], [1.306, 7.704, 24.957], [8.959, 2.452, 22.956], [5.115, 0.701, 23.437], [5.614, 4.223, 19.264], [2.148, 2.532, 19.32], [7.76, 7.922, 20.839], [10.365, 0.704, 23.44], [4.844, 0.766, 21.311], [6.157, 7.622, 19.7], [3.468, 9.481, 20.67], [6.556, 7.699, 24.963], [3.352, 6.169, 20.867], [6.221, 0.948, 19.719], [7.703, 9.452, 24.534], [3.461, 2.318, 20.887], [7.1, 5.725, 19.752], [2.311, 0.667, 21.039], [2.453, 5.951, 24.534], [6.23, 9.45, 23.149], [2.452, 2.452, 24.542], [8.991, 4.203, 24.911], [1.946, 4.999, 20.22], [1.299, 0.701, 24.966], [7.524, 9.596, 15.881], [9.902, 9.711, 18.886], [9.259, 1.604, 15.895], [2.398, 7.842, 20.885], [8.99, 0.7, 24.912], [8.66, 4.385, 16.011], [4.599, 4.209, 21.167], [8.921, 6.076, 20.795], [6.548, 0.701, 24.963], [6.93, 0.868, 17.867], [3.741, 0.704, 24.911], [1.302, 4.205, 24.969], [10.368, 7.704, 23.435], [8.876, 2.288, 20.857], [9.12, 8.967, 16.991], [10.367, 4.2, 23.443], [7.064, 3.836, 17.958], [8.958, 5.954, 22.951], [8.995, 7.705, 24.904], [3.71, 5.949, 22.951], [2.452, 9.456, 24.532], [3.708, 2.456, 22.957], [5.115, 4.197, 23.442], [7.029, 2.813, 20.323], [6.232, 5.947, 23.152], [0.588, 4.098, 19.067], [4.922, 7.755, 21.327], [6.276, 5.98, 16.282], [4.432, 8.22, 16.702], [1.431, 1.176, 17.307], [0.619, 3.86, 14.217], [2.704, 2.508, 15.559], [3.202, 5.81, 15.231], [6.397, 2.776, 15.072], [6.995, 4.902, 14.081], [9.048, 10.353, 13.953], [0.326, 6.076, 14.996], [3.013, 0.174, 13.429], [1.31, 1.679, 11.688], [8.016, 5.652, 17.369], [9.955, 3.527, 12.048], [0.754, 9.827, 12.217], [0.038, 9.169, 15.731], [5.296, 9.542, 19.323], [4.623, 6.236, 19.154], [4.395, 0.605, 16.889], [2.46, 9.79, 18.96], [4.704, 2.289, 19.252], [7.192, 8.159, 18.058], [2.459, 9.913, 15.747], [7.57, 2.48, 16.486], [0.946, 4.069, 17.166], [4.35, 6.145, 16.702], [5.84, 9.624, 17.059], [0.55, 2.566, 15.686], [3.333, 2.268, 17.36], [10.173, 7.619, 21.289], [3.076, 3.819, 13.67]]}, "structure_after_r2SCAN": {"cell_angstrom": [10.5, 10.5, 30.0], "elements": "O O O O Si O Si O O O O O Si O O Si Si Si O Si Si O O O Si O Si O O Si O O O Si O O O O O Si Si O O Si O O O O O Si Si O O O O O O Si Si O Si O O O Si Si O O Si O O Si O Hf Hf O O O O O O O O O O O O Hf O O Hf Hf O O O Hf Hf O O Hf O Hf Hf O Hf Hf Hf Hf O O Hf O Hf O O O O O O O O O O Hf O O O O Hf Hf Hf Hf O O O O Hf O Hf O O Hf O O O O O O O O Sr Sr Sr O O Zr Sr O O O O O O O O Sr Zr O Zr Zr Zr Zr O Sr", "tags": "010011110010000101000110111100010010000011101100100010111111000110101101212112222211122112221222111211121121112222121111211121222112122222212111111111111111111111111111111111", "positions_angstrom": [[7.958, 3.794, 7.391], [6.086, 8.442, 9.807], [5.118, 6.359, 5.091], [9.864, 5.05, 5.84], [2.891, 9.748, 9.242], [0.695, 2.857, 9.449], [3.181, 4.609, 10.687], [6.55, 9.893, 11.917], [9.252, 0.925, 7.543], [0.346, 1.408, 5.41], [4.557, 4.031, 11.415], [6.62, 9.999, 7.405], [1.799, 3.466, 8.354], [5.679, 4.941, 7.18], [5.818, 0.955, 5.232], [0.614, 8.294, 11.635], [1.825, 1.175, 6.087], [6.047, 8.426, 11.441], [1.164, 7.209, 6.298], [4.845, 2.131, 5.783], [5.746, 4.946, 5.547], [5.875, 1.786, 11.142], [4.657, 7.865, 12.106], [1.703, 10.051, 6.093], [0.902, 1.382, 10.136], [1.85, 7.372, 12.214], [8.602, 6.858, 11.909], [6.308, 3.703, 9.43], [5.318, 7.782, 7.421], [0.31, 5.913, 6.872], [3.46, 8.271, 5.746], [1.983, 4.35, 11.66], [8.858, 8.914, 8.572], [5.643, 9.071, 8.354], [2.992, 8.864, 10.552], [2.117, 8.838, 8.172], [7.311, 4.863, 5.083], [4.976, 3.59, 5.031], [1.847, 2.175, 7.375], [2.095, 8.552, 6.573], [9.556, 7.55, 9.171], [8.948, 5.704, 12.927], [7.597, 0.462, 9.673], [9.296, 1.217, 5.913], [7.174, 4.022, 11.84], [3.104, 3.889, 9.193], [4.357, 10.012, 8.672], [9.771, 6.56, 7.898], [8.709, 6.685, 10.278], [6.4, 3.652, 7.864], [5.002, 7.804, 5.821], [8.697, 2.614, 5.337], [0.378, 7.973, 10.05], [8.28, 0.032, 5.364], [10.186, 0.378, 9.819], [0.309, 0.733, 14.156], [3.461, 6.213, 10.429], [8.927, 0.038, 8.86], [7.149, 0.79, 11.222], [9.65, 8.061, 12.328], [6.719, 10.214, 5.768], [3.318, 1.574, 5.509], [5.481, 2.404, 7.293], [8.374, 1.292, 12.081], [1.344, 0.606, 12.91], [8.514, 4.124, 5.895], [2.249, 0.67, 9.612], [6.064, 8.851, 5.143], [6.014, 3.399, 10.984], [7.084, 7.385, 12.158], [1.253, 4.799, 7.605], [3.25, 7.506, 11.356], [5.459, 2.257, 22.965], [8.441, 9.196, 20.618], [6.924, 2.254, 24.357], [9.26, 2.162, 19.044], [9.485, 0.462, 21.097], [0.206, 5.757, 22.968], [0.206, 9.262, 22.964], [0.209, 2.26, 22.974], [8.182, 9.27, 22.767], [2.97, 7.511, 24.723], [7.055, 0.195, 20.541], [8.567, 6.815, 16.454], [9.047, 3.986, 21.074], [5.776, 4.003, 24.787], [2.933, 9.271, 22.768], [0.321, 0.445, 19.067], [3.629, 4.014, 17.503], [2.968, 4.009, 24.734], [4.346, 7.505, 23.258], [6.929, 5.754, 24.356], [8.932, 5.4, 18.837], [0.531, 7.51, 24.776], [8.184, 2.258, 22.775], [4.34, 0.507, 23.257], [4.95, 4.028, 19.095], [1.413, 2.363, 19.18], [7.011, 7.724, 20.674], [9.59, 0.51, 23.259], [4.105, 0.577, 21.13], [5.428, 7.469, 19.504], [2.736, 9.295, 20.467], [5.782, 7.505, 24.783], [2.64, 5.98, 20.673], [5.485, 0.749, 19.489], [6.929, 9.259, 24.353], [2.74, 2.135, 20.718], [6.397, 5.562, 19.514], [1.572, 0.468, 20.843], [1.678, 5.757, 24.353], [5.456, 9.256, 22.968], [1.677, 2.258, 24.362], [8.216, 4.009, 24.73], [1.228, 4.806, 20.073], [0.524, 0.507, 24.786], [6.888, 9.39, 15.67], [9.196, 9.512, 18.738], [8.531, 1.451, 15.609], [1.68, 7.648, 20.678], [8.216, 0.507, 24.732], [7.978, 4.151, 15.854], [3.881, 4.021, 20.999], [8.18, 5.901, 20.629], [5.773, 0.507, 24.782], [6.221, 0.72, 17.648], [2.966, 0.51, 24.73], [0.528, 4.011, 24.788], [9.594, 7.51, 23.255], [8.128, 2.09, 20.673], [8.418, 8.733, 16.857], [9.592, 4.007, 23.262], [6.381, 3.592, 17.768], [8.183, 5.76, 22.771], [8.22, 7.511, 24.724], [2.936, 5.755, 22.771], [1.677, 9.262, 24.352], [2.933, 2.262, 22.776], [4.341, 4.004, 23.262], [6.289, 2.623, 20.147], [5.457, 5.753, 22.971], [-0.137, 3.9, 18.924], [4.2, 7.575, 21.144], [5.687, 5.841, 16.167], [3.78, 8.06, 16.54], [0.742, 1.001, 17.17], [-0.054, 3.59, 14.086], [2.05, 2.53, 15.535], [2.589, 5.612, 15.156], [5.635, 2.875, 14.804], [6.66, 5.001, 13.902], [8.614, 10.159, 13.862], [-0.016, 5.752, 15.022], [2.82, 0.642, 13.418], [0.98, 1.718, 11.723], [7.386, 5.405, 17.238], [9.638, 3.537, 11.871], [0.914, 9.772, 12.086], [-0.591, 8.981, 15.693], [4.546, 9.375, 19.135], [3.908, 6.077, 18.972], [3.718, 0.452, 16.732], [1.729, 9.593, 18.755], [3.985, 2.107, 19.096], [6.52, 8.123, 17.944], [1.769, 9.694, 15.77], [6.838, 2.346, 16.181], [0.165, 3.929, 17.025], [3.746, 5.973, 16.58], [5.194, 9.468, 16.824], [-0.103, 2.356, 15.538], [2.646, 2.092, 17.271], [9.423, 7.432, 21.113], [3.132, 3.161, 13.584]]}, "run_times": ["melt and quench of 2 cells with the learned potential PET-MAD, 64 runs (174 atoms): 2,868 to 5,263 s each on 4 vCPUs (AMD EPYC, Intel Xeon).", "r²SCAN relaxation, 127 runs (174 atoms): 126 to 1,047 s each on 16 vCPUs (AMD EPYC, Intel Xeon).", "HSE06 single point, 4 runs (174 atoms): 421 to 773 s each on 16 vCPUs (AMD EPYC)."]}